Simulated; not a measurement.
{"material": "amorphous SiO₂/largely crystalline HfO₂ with an oxide layer of 75% Be and 25% Li", "family": "dipole layers between amorphous silica and largely crystalline hafnia", "design": {"dopant": "Li", "codopant": "Be", "share": 75}, "added_cations_1e14_per_cm2": {"Be": 5.44, "Li": 1.81}, "method": "Learned potentials made this structure. NEP89 quenched the two films, and PET-MAD relaxed them, and then, with every mass set to 25 u, melted the middle of the stack at 5000 K, held it at 3200 K for 4.5 ps, cooled it to 1400 K in 9 ps and then to 100 K, and relaxed it. r²SCAN at 500 eV (PAW, Γ point, dipole correction) then relaxed it for up to 12 steps, towards 0.12 eV/Å. Atoms tagged 0 stayed where the potentials put them, and those tagged 2 moved as one body. The undoped stacks' and crystalline oxides' values were calculated beforehand in the DFT code, with the same PAW files. A threshold shift is the vacuum step of a blank, which is the same stack with a layer of HfO₂, less this stack's.", "check_against_measurements": "This method missed its check: for six elements, differences between mean shifts were 0.32 V off, where 0.25 was allowed and predicting no change gives 0.44. That supports a large change's direction, and not its size. The other quantities are unchecked. No measured shift was compared for Be. No measured shift was compared for Li.", "limits": "There is no silicon channel, gate metal or fixed charge, and the layer was put at the interface by hand. The potentials have no explicit long-range electrostatics. PET-MAD's energies favour large dipoles more than r²SCAN's do, so it probably exaggerates differences between layers. The slab's free faces can set its gap. The melt's height is fixed by an assumed volume for each oxide, which the added thickness mostly repeats.", "note": "This is one small glass. Its step scatters from glass to glass by 0.6 to 1.2 V, depending on the layer, so only the mean of many is a prediction. A state's shares are as the DFT code divides it among the atoms, and another division would give other shares.", "zero_of_the_shifts": "The blank only adds HfO₂ to HfO₂, which should shift nothing, yet its vacuum step lies 0.26 ± 0.05 V from that of the stack with no layer, for an unknown cause. So the zero of these shifts is unsure by about that much, and those from the blank were mostly more negative than the measured ones. This layer's mean shift is negative from the blank and positive from the stack with no layer, so the calculation doesn't show which way it moves a threshold.", "threshold_shift_of_all_cells_V": {"mean": -0.21, "standard_error": 0.079, "cells": 128, "mean_from_the_stack_with_no_layer": 0.055}, "r2SCAN": {"vacuum_step_hafnia_less_silica_eV": 0.015, "slab_gap_eV": 4.055, "highest_filled_state_shares": {"O": 0.95, "Si": 0.0, "Hf": 0.05, "Be": 0.0, "Li": 0.0}, "lowest_empty_state_shares": {"O": 0.68, "Si": 0.3, "Hf": 0.0, "Be": 0.01, "Li": 0.0}, "threshold_shift_V": -1.38, "largest_force_left_eV_per_angstrom": 0.083, "dopants": {"Be": {"effective_coordination_number": 3.02, "oxygen_bond_angstrom": 1.547, "share_of_its_oxygens_on_Si": 0.64, "share_of_its_oxygens_on_Hf": 0.36}, "Li": {"effective_coordination_number": 2.86, "oxygen_bond_angstrom": 1.934, "share_of_its_oxygens_on_Si": 0.67, "share_of_its_oxygens_on_Hf": 0.5}}, "Si_O_Si_bridges": 41, "oxygens_on_one_Si": 13, "O_O_bonds": 0}, "structure_from_the_learned_potentials": {"cell_angstrom": [10.5, 10.5, 28.0], "elements": "O O O O O Si Si O Si Si Si Si O O O O O O Si O O O Si O Si Si O Si Si O O O O O O Si O O O O Si O O O O Si Si Si O O O Si Si Si O O O O O O O Si O O O Si O O Si Si O O Hf O O O Hf Hf O O O O Hf O O Hf O O Hf O Hf O O O Hf O O O O O Hf Hf O O O O O O O Hf O O O O O O O Hf Hf Hf Hf O O O O O Hf O O Hf Hf O O Hf Hf O O Hf Hf O Hf Hf O O O Be Li O O O Li Be Be Be Be Be O O O", "tags": "000111011101001011000011101100111010001100010100101011000010011110001111122112112121112111222211122221122222211211121122211122222212112112111221111111111111111", "positions_angstrom": [[0.65, 7.372, 8.922], [7.923, 1.244, 9.151], [8.606, 9.774, 6.138], [2.428, 7.39, 13.74], [1.163, 1.366, 11.841], [7.667, 6.901, 10.317], [7.054, 9.508, 6.58], [6.499, 7.641, 11.014], [8.594, 2.651, 9.412], [5.631, 5.168, 13.794], [3.577, 5.791, 7.513], [2.146, 1.47, 13.126], [9.646, 9.429, 8.445], [1.666, 3.479, 5.586], [9.279, 7.664, 10.448], [0.365, 2.667, 7.684], [0.062, 6.816, 12.584], [2.81, 6.719, 11.224], [6.63, 6.561, 7.316], [2.725, 1.775, 7.207], [2.504, 6.864, 6.914], [7.392, 6.573, 8.76], [3.999, 3.411, 12.176], [10.227, 1.232, 15.299], [6.765, 3.34, 11.8], [6.426, 0.661, 8.888], [5.756, 0.529, 10.321], [9.987, 6.21, 11.257], [10.016, 9.482, 6.877], [9.395, 3.806, 5.813], [10.026, 2.062, 10.024], [0.632, 5.344, 10.508], [7.9, 0.306, 14.382], [0.58, 0.2, 6.694], [7.883, 3.359, 10.668], [1.262, 1.297, 7.697], [8.175, 3.65, 8.126], [7.003, 2.709, 5.887], [8.457, 5.687, 11.123], [6.898, 4.503, 12.923], [0.353, 3.848, 6.537], [1.536, 0.612, 9.126], [5.041, 6.431, 7.604], [3.581, 1.875, 12.483], [3.737, 4.37, 6.767], [3.572, 7.236, 12.56], [5.783, 1.675, 6.196], [3.136, 2.977, 6.202], [6.834, 1.858, 12.515], [4.432, 2.27, 5.469], [4.855, 3.652, 16.859], [7.929, 3.869, 6.539], [2.301, 5.395, 10.464], [0.568, 0.87, 10.443], [6.676, 9.743, 8.153], [6.801, 7.912, 6.411], [5.627, 1.62, 7.83], [6.175, 0.134, 5.754], [6.356, 5.665, 15.118], [0.434, 5.36, 7.154], [0.163, 8.031, 6.461], [10.331, 8.631, 9.625], [0.214, 9.76, 10.712], [5.276, 3.486, 11.171], [4.21, 8.684, 12.332], [0.928, 6.899, 7.367], [2.892, 5.455, 8.944], [7.207, 5.324, 6.429], [8.947, 0.313, 15.609], [0.923, 6.675, 14.002], [2.793, 4.128, 11.346], [4.846, 6.341, 12.987], [10.178, 2.577, 17.218], [1.458, 0.039, 20.518], [10.203, 8.144, 22.528], [6.647, 6.386, 18.831], [6.456, 7.487, 16.488], [3.206, 1.455, 21.002], [10.204, 9.142, 18.648], [4.92, 1.16, 16.939], [6.707, 0.085, 22.473], [8.628, 3.806, 16.772], [10.204, 6.704, 21.005], [6.763, 8.436, 14.867], [4.441, 4.007, 13.638], [8.418, 5.229, 18.356], [4.954, 7.818, 20.715], [3.244, 9.188, 18.781], [10.318, 7.719, 17.009], [6.746, 3.922, 18.507], [4.955, 9.292, 22.103], [8.466, 5.29, 20.519], [3.205, 0.086, 22.475], [8.452, 7.816, 20.717], [3.264, 2.448, 17.304], [3.173, 1.215, 18.885], [0.036, 7.488, 15.023], [6.701, 8.144, 22.531], [4.955, 2.57, 20.711], [6.706, 5.334, 22.474], [4.955, 4.041, 22.102], [1.438, 5.092, 18.423], [10.21, 6.445, 18.807], [10.208, 5.335, 22.478], [3.205, 5.336, 22.476], [3.206, 8.146, 22.529], [8.466, 0.038, 20.519], [1.457, 5.288, 20.519], [10.207, 0.084, 22.476], [1.489, 10.284, 18.398], [1.702, 1.13, 16.786], [8.456, 2.567, 20.716], [4.711, 6.4, 16.917], [6.867, 9.09, 18.059], [1.559, 8.946, 16.871], [1.454, 7.817, 20.718], [8.348, 1.182, 16.909], [3.166, 7.73, 17.362], [3.204, 6.706, 21.004], [6.703, 6.705, 21.005], [1.456, 9.291, 22.104], [9.14, 9.432, 16.387], [10.262, 3.93, 18.671], [1.423, 3.668, 16.613], [4.96, 0.042, 20.518], [10.207, 2.894, 22.526], [8.456, 9.29, 22.104], [6.704, 2.896, 22.527], [1.458, 2.567, 20.714], [1.458, 4.04, 22.103], [8.469, 10.214, 18.444], [3.208, 2.895, 22.528], [4.737, 8.878, 16.733], [4.976, 5.071, 18.402], [6.704, 1.457, 21.003], [3.126, 3.923, 18.657], [8.411, 6.718, 16.924], [8.459, 4.04, 22.103], [5.066, 10.191, 18.317], [6.724, 1.097, 18.847], [6.566, 2.492, 17.069], [10.207, 1.454, 21.002], [4.956, 5.291, 20.517], [3.182, 6.437, 18.945], [6.523, 9.787, 12.522], [6.334, 0.55, 11.717], [7.786, 4.391, 15.112], [6.897, 2.645, 15.111], [2.085, 0.177, 14.086], [1.146, 5.122, 14.251], [3.332, 9.369, 13.965], [7.156, 1.676, 14.04], [7.058, 9.526, 13.918], [1.482, 3.895, 14.999], [1.315, 1.019, 15.232], [5.713, 8.658, 11.887], [10.248, 1.213, 18.75], [1.747, 2.525, 14.318], [1.529, 6.434, 16.957]]}, "structure_after_r2SCAN": {"cell_angstrom": [10.5, 10.5, 28.0], "elements": "O O O O O Si Si O Si Si Si Si O O O O O O Si O O O Si O Si Si O Si Si O O O O O O Si O O O O Si O O O O Si Si Si O O O Si Si Si O O O O O O O Si O O O Si O O Si Si O O Hf O O O Hf Hf O O O O Hf O O Hf O O Hf O Hf O O O Hf O O O O O Hf Hf O O O O O O O Hf O O O O O O O Hf Hf Hf Hf O O O O O Hf O O Hf Hf O O Hf Hf O O Hf Hf O Hf Hf O O O Be Li O O O Li Be Be Be Be Be O O O", "tags": "000111011101001011000011101100111010001100010100101011000010011110001111122112112121112111222211122221122222211211121122211122222212112112111221111111111111111", "positions_angstrom": [[0.65, 7.372, 8.922], [7.923, 1.244, 9.151], [8.606, 9.774, 6.138], [2.363, 7.242, 13.784], [1.097, 1.348, 11.84], [7.635, 6.867, 10.326], [7.054, 9.508, 6.58], [6.439, 7.567, 11.018], [8.586, 2.649, 9.413], [5.546, 5.039, 13.76], [3.577, 5.791, 7.513], [2.102, 1.356, 13.112], [9.646, 9.429, 8.445], [1.666, 3.479, 5.586], [9.25, 7.628, 10.421], [0.365, 2.667, 7.684], [0.079, 6.73, 12.504], [2.728, 6.58, 11.262], [6.63, 6.561, 7.316], [2.725, 1.775, 7.207], [2.504, 6.864, 6.914], [7.392, 6.573, 8.76], [3.934, 3.273, 12.094], [10.109, 1.08, 15.19], [6.705, 3.238, 11.765], [6.426, 0.661, 8.888], [5.724, 0.496, 10.292], [9.967, 6.139, 11.194], [10.016, 9.482, 6.877], [9.395, 3.806, 5.813], [10.02, 2.058, 10.001], [0.583, 5.259, 10.414], [7.784, 0.151, 14.329], [0.58, 0.2, 6.694], [7.846, 3.328, 10.658], [1.262, 1.297, 7.697], [8.175, 3.65, 8.126], [7.003, 2.709, 5.887], [8.431, 5.643, 11.098], [6.814, 4.408, 12.873], [0.353, 3.848, 6.537], [1.536, 0.612, 9.126], [5.041, 6.431, 7.604], [3.529, 1.741, 12.434], [3.737, 4.37, 6.767], [3.489, 7.115, 12.586], [5.783, 1.675, 6.196], [3.136, 2.977, 6.202], [6.803, 1.754, 12.461], [4.432, 2.27, 5.469], [4.708, 3.461, 16.788], [7.929, 3.869, 6.539], [2.253, 5.293, 10.435], [0.547, 0.855, 10.433], [6.676, 9.743, 8.153], [6.801, 7.912, 6.411], [5.627, 1.62, 7.83], [6.175, 0.134, 5.754], [6.259, 5.483, 15.102], [0.434, 5.36, 7.154], [0.163, 8.031, 6.461], [10.307, 8.612, 9.626], [0.181, 9.748, 10.702], [5.224, 3.351, 11.107], [4.091, 8.57, 12.328], [0.928, 6.899, 7.367], [2.892, 5.455, 8.944], [7.207, 5.324, 6.429], [8.845, 0.154, 15.544], [0.847, 6.523, 13.971], [2.731, 3.972, 11.238], [4.791, 6.254, 12.987], [10.04, 2.408, 17.172], [1.318, -0.181, 20.438], [10.062, 7.924, 22.448], [6.505, 6.189, 18.738], [6.322, 7.311, 16.426], [3.066, 1.235, 20.921], [10.061, 8.929, 18.582], [4.782, 0.968, 16.851], [6.567, -0.134, 22.393], [8.512, 3.644, 16.702], [10.064, 6.484, 20.924], [6.641, 8.27, 14.806], [4.35, 3.899, 13.544], [8.276, 5.045, 18.28], [4.814, 7.598, 20.634], [3.108, 8.981, 18.708], [10.181, 7.522, 16.948], [6.61, 3.73, 18.424], [4.815, 9.072, 22.023], [8.326, 5.07, 20.439], [3.065, -0.134, 22.394], [8.312, 7.596, 20.637], [3.125, 2.251, 17.237], [3.051, 0.998, 18.797], [-0.098, 7.307, 14.956], [6.561, 7.924, 22.451], [4.814, 2.35, 20.631], [6.566, 5.115, 22.393], [4.815, 3.821, 22.022], [1.303, 4.897, 18.347], [10.08, 6.235, 18.721], [10.068, 5.115, 22.398], [3.065, 5.116, 22.396], [3.066, 7.926, 22.449], [8.326, -0.182, 20.439], [1.317, 5.068, 20.439], [10.067, -0.136, 22.396], [1.344, 10.08, 18.324], [1.553, 0.951, 16.725], [8.315, 2.347, 20.636], [4.576, 6.219, 16.846], [6.73, 8.906, 17.969], [1.423, 8.766, 16.797], [1.314, 7.597, 20.638], [8.229, 1.016, 16.832], [3.031, 7.542, 17.289], [3.063, 6.486, 20.923], [6.562, 6.486, 20.924], [1.315, 9.071, 22.024], [9.048, 9.274, 16.312], [10.131, 3.719, 18.63], [1.27, 3.509, 16.553], [4.82, -0.177, 20.438], [10.067, 2.674, 22.446], [8.315, 9.07, 22.023], [6.563, 2.676, 22.447], [1.318, 2.347, 20.634], [1.317, 3.82, 22.023], [8.34, 10.022, 18.366], [3.067, 2.675, 22.448], [4.588, 8.704, 16.64], [4.83, 4.877, 18.321], [6.564, 1.237, 20.923], [2.981, 3.709, 18.587], [8.283, 6.553, 16.862], [8.318, 3.82, 22.023], [4.92, 10.002, 18.235], [6.585, 0.898, 18.756], [6.42, 2.301, 17.005], [10.066, 1.234, 20.922], [4.816, 5.071, 20.437], [3.041, 6.224, 18.856], [6.382, 9.694, 12.504], [6.258, 0.46, 11.7], [7.681, 4.21, 15.068], [6.773, 2.485, 15.047], [1.995, 0.042, 14.035], [1.054, 4.959, 14.164], [3.199, 9.187, 14.044], [7.08, 1.526, 13.983], [6.931, 9.386, 13.891], [1.372, 3.755, 14.969], [1.186, 0.863, 15.184], [5.596, 8.544, 11.894], [10.103, 0.999, 18.671], [1.708, 2.395, 14.305], [1.395, 6.247, 16.878]]}, "run_times": ["melt and quench of 2 cells with the learned potential PET-MAD, 64 runs (159 atoms): 2,230 to 5,603 s each on 4 vCPUs (AMD EPYC, Intel Xeon).", "r²SCAN relaxation, 128 runs (159 atoms): 107 to 1,411 s each on 16 vCPUs (AMD EPYC, Intel Xeon).", "HSE06 single point, 4 runs (159 atoms): 487 to 757 s each on 16 vCPUs (AMD EPYC, Intel Xeon)."]}